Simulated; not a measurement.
{"formula": "Co5PdSe8", "space_group": "F-43m", "property": "magnetocrystalline anisotropy and orbital moments", "method": {"name": "r²SCAN with spin–orbit coupling, by second variation with a local stand-in for r²SCAN's exchange–correlation kernel in the spins' response", "program": "dft", "known_error": "We haven't tested its orbital moments against measurements."}, "notes": ["Orbital moments are means over a site's atoms, within atomic spheres, in second variation, and positive where parallel to the atom's spin.", "The finest k-mesh has 216 points, with 141 empty bands and a smearing of 0.1 eV.", "An element's sites are numbered as they come in the structure.", "The remaining notes are on the crystal's structure and ground state.", "Without a U, r²SCAN can turn an insulating sulfide or selenide with moments into a metal, as r²SCAN did GaV₄S₈ in our tests, though most such metals had no gap in HSE06 either.", "r²SCAN can give a metal moments that are too large, or that the real one lacks, and can choose the wrong order."], "values": {"anisotropy_constant_MJ_per_m3": null, "spin_magnetisation_T": 0.06, "orbital_moments_μB": {"spins along a": {"Co1": 0.107, "Co2": 0.009, "Pd": 0.017, "Se2": 0.003}}}, "structure": {"cell": {"a": 10.01}, "sites": [["Co", "4a", 0, 0, 0], ["Co", "16e", 0.6247, 0.6247, 0.6247], ["Pd", "4c", 0.25, 0.25, 0.25], ["Se", "16e", 0.39, 0.39, 0.39], ["Se", "16e", 0.8641, 0.8641, 0.8641]], "relaxed_in": "r²SCAN", "starting_structure": "a calculated one from the Alexandria database"}, "ground_state": {"method": "r²SCAN", "program": "dft", "energy_above_hull_meV_per_atom": 13, "magnetic_order": "ferromagnetic"}, "notes_on_the_results": {"notes": ["Spin–orbit coupling is added to the collinear state by second variation. In r²SCAN the spin moments within atomic spheres are Co1 1.92, Co2 −0.09, Pd −0.14 μB.", "The crystal and its order are cubic, so to second order in the coupling no direction is favoured. The fourth-order constant that is left isn't calculated. In a metal it is usually some hundredths of a MJ/m³, but can be much more where an atom has a large orbital moment."]}, "run_times": {"this_property": ["r²SCAN single point with force-theorem magnetic anisotropy (14 atoms, 6×6×6 k-mesh, spin-polarised): 61 s on 16 vCPUs (AMD EPYC)."]}}